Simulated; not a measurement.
{"formula": "Li2CeAs2", "space_group": "P-3m1", "property": "Bader charges", "method": {"name": "r²SCAN, with Bader's analysis of the density", "program": "our DFT code", "known_error": "In our tests on over 100 crystals, our DFT code's and VASP's mean charges of an element differed by 0.01 e in the median, and by about 0.3 e at most, in perchlorates, where our DFT code's match a calculation with all the electrons."}, "notes": ["A Bader charge is not an oxidation state: in a salt it's usually smaller, and in an alloy it also counts how the atoms share the space.", "Our own script averages the atoms' charges, and gives any maximum of the density on a bond between two like atoms of a non-metal or metalloid to those atoms.", "The remaining notes are on the crystal's structure and ground state.", "r²SCAN leaves the 4f electron of trivalent Ce at the Fermi level, which can make an insulator a metal. A partly filled 4f shell has several states in r²SCAN, and a calculation can end in one that is up to 0.1 eV per atom above the lowest."], "caution": "The crystal's structure or ground state is in some doubt; see the notes after the results.", "structure": {"cell": {"a": 4.263, "c": 6.844}, "sites": [["Li", "2d", "1/3", "2/3", 0.3775], ["Ce", "1a", 0, 0, 0], ["As", "2d", "1/3", "2/3", 0.768]], "relaxed_in": "r²SCAN", "starting_structure": "a calculated one from the Materials Project"}, "values": {"mean_charges_e": {"Li": 0.87, "Ce": 1.66, "As": -1.7}, "mean_basin_volumes_Å3": {"Li": 3.9, "Ce": 20.5, "As": 39.7}}, "ground_state": {"method": "r²SCAN", "program": "our DFT code", "energy_above_hull_meV_per_atom": 12, "magnetic_order": "none"}, "notes_on_the_results": {"notes": ["The remaining notes are on the crystal's structure and ground state.", "At its size, the gap in r²SCAN is typically 20 to 40% too narrow, by our tests, and can be under half the real one.", "Its Ce comes out tetravalent, with no moment, which is doubtful in a compound without N, O, F or Cl: in our tests Ce was trivalent in all 30 such compounds that had a gap and a measured structure, though most of their formulas ask for that. So the real crystal, if it exists, may have moments on Ce, and then a narrower gap or none, whatever the method's usual error."]}, "run_times": {"this_property": ["Our DFT code, r²SCAN single point with Bader charges (5 atoms, 450 k-points): 16 s on 4 vCPUs (Intel Xeon)."]}}